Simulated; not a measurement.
{"formula": "BaSrP2O7", "space_group": "Pnma", "property": "spin–orbit splittings at the band edges", "method": {"name": "r²SCAN with spin–orbit coupling", "program": "dft", "known_error": "In our tests on 11 semiconductors with no atom heavier than tellurium, r²SCAN's split-off energies were typically 5% under the measured ones (in Carrier and Wei, arXiv:cond-mat/0403409), while its gaps are usually too narrow, and its spin splittings have had only one test against measurement (Sakano et al., arXiv:1205.3005)."}, "notes": ["The bands, and so the gap, were made self-consistent with spin–orbit coupling, with no atom moved.", "The crystal has an inversion, which with time reversal keeps every level twofold, so no band's spins are split.", "The remaining notes are on the crystal's structure and ground state.", "The gap in r²SCAN is typically 20 to 30% too narrow, by our tests."], "structure": {"cell": {"a": 9.104, "b": 5.592, "c": 13.399}, "sites": [["Ba", "4c", 0.1571, 0.25, 0.2406], ["Sr", "4c", 0.1321, 0.25, 0.9115], ["P", "4c", 0.044, 0.25, 0.6787], ["P", "4c", 0.2884, 0.25, 0.5333], ["O", "4c", 0.1204, 0.25, 0.5699], ["O", "4c", 0.2826, 0.25, 0.4203], ["O", "4c", 0.3806, 0.25, 0.8419], ["O", "8d", 0.0932, 0.0275, 0.7353], ["O", "8d", 0.1354, 0.5254, 0.0724]], "relaxed_in": "r²SCAN", "starting_structure": "a guess, made by putting other elements into another crystal's structure, and relaxing or resizing it with learned potentials"}, "values": {"r²SCAN_gap_without_the_coupling_eV": 5.89, "r²SCAN_gap_with_the_coupling_eV": 5.89, "valence_top_at": "Γ", "conduction_bottom_at": "Γ", "valence_spin_splitting_meV": 0, "valence_spin_splitting_coefficient_α_eV_Å": 0, "conduction_spin_splitting_meV": 0, "conduction_spin_splitting_coefficient_α_eV_Å": 0}, "ground_state": {"method": "r²SCAN", "program": "dft", "energy_above_hull_meV_per_atom": 0, "magnetic_order": "none"}, "notes_on_the_results": {"notes": ["Without the coupling, neither edge is a threefold level that lies clear of the other bands, so no split-off energy is given."]}, "run_times": {"this_property": ["r²SCAN+SOC single point with band energies (44 atoms, 16 k-points, with a search for the band edges over many further k-points): 42 s on 16 vCPUs (AMD EPYC)."]}}